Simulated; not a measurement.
{"formula": "Sr6Ni5O15", "space_group": "R32", "property": "dielectric response", "method": {"name": "r²SCAN+U (U = 2.4 eV on Ni) finite displacements for the vibrations and the Born charges, by forces and Berry phases, and HSE06 perturbation theory for the electronic permittivity, at 0 K, in its magnetic order", "program": "dft", "known_error": "In our tests of this method on magnetic insulators in which HSE06 gave a value, most of them with a U, the electronic permittivity was typically 5% from the measured one (12 crystals, whose mean errors reached 10%), and the static one typically 7% (15, many measured at room temperature, whose mean errors reached 21%)."}, "notes": ["Perturbation theory here doesn't take r²SCAN with spin, so the electronic permittivity is HSE06's, on the same structure.", "The indices and the reflectance, at normal incidence, hold well below the gap and above the vibrations, and the polarisability is by Clausius and Mossotti's relation. A single permittivity is a mean over directions, and the single index and the reflectance follow from the mean electronic permittivity. The principal indices are listed lowest first, and the birefringence is their spread.", "Tensors have x along a and y in the plane of a and b, and a Born tensor is that of the atom at its site's listed position, with a row for each direction of the field. An element's sites are numbered in the structure's order.", "The listed frequencies are harmonic, at Γ and transverse, with each degenerate set given once. Stability away from Γ wasn't calculated.", "The static permittivity is for a cell that keeps its shape, so it leaves out any part from a piezoelectric strain.", "The remaining notes are on the crystal's structure and ground state.", "In our tests on oxides of divalent Mn or Ni, the gap in r²SCAN with a U was mostly too narrow, by up to 1.8 eV.", "r²SCAN+U can choose the wrong magnetic order, or give one to a crystal that really has none."], "caution": "Some of these results are doubtful; see the notes after them.", "structure": {"cell": {"a": 9.435, "c": 12.535}, "sites": [["Sr", "9d", 0.3534, 0, 0], ["Sr", "9e", 0.6648, 0, 0.5], ["Ni", "3a", 0, 0, 0], ["Ni", "6c", 0, 0, 0.2091], ["Ni", "6c", 0, 0, 0.4046], ["O", "9e", 0.1507, 0, 0.5], ["O", "18f", 0.0101, 0.8508, 0.6872], ["O", "18f", 0.0193, 0.1643, 0.1232]], "relaxed_in": "r²SCAN+U (U = 2.4 eV on Ni)", "starting_structure": "a guess, made by putting other elements into another crystal's structure, and relaxing or resizing it with learned potentials"}, "values": {"static_permittivity": 16.5, "electronic_permittivity": 4.88, "ionic_permittivity": 11.6, "refractive_index": 2.21, "principal_refractive_indices": [2.043, 2.043, 2.508], "birefringence": 0.465, "reflectance_below_the_gap": 0.142, "electronic_polarisability_Å3_per_formula_unit": 43.4, "static_permittivity_tensor": [[13.8, 0, 0], [0, 13.8, 0], [0, 0, 21.8]], "electronic_permittivity_tensor": [[4.17, 0, 0], [0, 4.17, 0], [0, 0, 6.29]], "born_charges_e": [{"site": "Sr1", "mean": 2.83, "tensor": [[2.76, 0, 0], [0, 3.02, -0.21], [0, -0.35, 2.72]]}, {"site": "Sr2", "mean": 2.75, "tensor": [[2.9, 0, 0], [0, 3.07, 0.56], [0, 0.71, 2.29]]}, {"site": "Ni1", "mean": 2.28, "tensor": [[1.11, 0, 0], [0, 1.11, 0], [0, 0, 4.62]]}, {"site": "Ni2", "mean": 2.27, "tensor": [[1.4, 0, 0], [0, 1.4, 0], [0, 0, 4.01]]}, {"site": "Ni3", "mean": 2.29, "tensor": [[1.23, -0.04, 0], [0.04, 1.23, 0], [0, 0, 4.42]]}, {"site": "O1", "mean": -1.67, "tensor": [[-1.83, 0, 0], [0, -0.72, 0.02], [0, -0.15, -2.44]]}, {"site": "O2", "mean": -1.96, "tensor": [[-1.38, 0.55, -0.02], [0.64, -2.02, 0.01], [-0.18, 0.26, -2.48]]}, {"site": "O3", "mean": -1.9, "tensor": [[-1.33, 0.33, -0.21], [0.41, -1.99, 0.36], [-0.39, 0.66, -2.38]]}], "infrared_active_frequencies_cm-1": [81, 84, 105, 110, 119, 133, 145, 154, 160, 164, 168, 181, 187, 198, 211, 213, 231, 272, 297, 311, 331, 365, 391, 405, 415, 422, 428, 442, 450, 476, 501, 569, 576, 591, 603, 625, 637, 649, 655], "permittivity_that_each_adds": [1.22, 1.06, 0.05, 1.02, 0.55, 0.05, 0.02, 0.02, 0.59, 0.23, 0.28, 1.97, 1.0, 0.08, 1.39, 0.0, 0.06, 0.03, 0.35, 0.0, 0.0, 0.02, 0.0, 0.05, 0.0, 0.04, 0.0, 0.01, 0.02, 0.5, 0.0, 0.38, 0.03, 0.02, 0.01, 0.12, 0.24, 0.09, 0.06], "other_optical_frequencies_cm-1": [103, 160, 199, 253, 325, 426, 499, 511, 623, 658, 680], "highest_polar_longitudinal_frequency_cm-1": 697}, "ground_state": {"method": "r²SCAN+U", "program": "dft", "energy_above_hull_meV_per_atom": 9, "magnetic_order": "ferromagnetic", "kind_of_order_is_decided_in_this_method": false}, "notes_on_the_results": {"notes": ["Of the 11.6 that the ions add to the mean permittivity, 1.97 comes from the vibration at 181 cm⁻¹ (kinetic energy 37% O, 37% Sr and 26% Ni), 1.39 from that at 211 cm⁻¹ (51% Ni, 28% Sr and 21% O) and 1.22 from that at 81 cm⁻¹ (88% Sr). The polar vibrations' mean frequency, weighted by what each adds and taken over inverse squares, is 134 cm⁻¹.", "The lowest optical vibration's kinetic energy is 88% Sr, and the highest one's 85% O and 15% Ni.", "Where the gap without exact exchange is narrow or closed, as it is here, HSE06's electronic permittivity can be far off.", "For comparison, the crystal was relaxed again and calculated wholly in PBEsol, with a U of 6.2 eV on Ni. Its volume there is 1.6% smaller. Its gap on the k-mesh is then 0.98 eV. That gives a mean electronic permittivity of 6.08 and a static one of 18.5, with the lowest vibration at 78 cm⁻¹. That relaxation, and any run in PBEsol with phonons or Berry phases, count in this record's times, but not in its values.", "The remaining notes are on the crystal's structure and ground state.", "The magnetic order is undecided, since the lowest states are too close to rank with confidence.", "The gap depends on the order: in r²SCAN+U and on the same k-points, another state, with opposed spins and no net moment, has a gap that is 0.07 eV wider."]}, "run_times": {"this_property": ["r²SCAN+U finite-difference Γ-point phonons with their ground state (26 atoms, 80 k-points, spin-polarised): 13 min on 16 vCPUs (AMD EPYC).", "r²SCAN+U single point with Berry-phase polarisation, 27 runs (26 atoms, 6×6×6 k-mesh, spin-polarised): 30 s to 2.7 min each on 16 vCPUs (AMD EPYC), summing to 50 min.", "HSE06 single point (26 atoms, 32 k-points, spin-polarised): 5.0 min on 16 vCPUs (AMD EPYC).", "HSE06 DFPT permittivity and Born charges with their ground state (26 atoms, 32 k-points, further k-points of its own for the field's response, spin-polarised): 9.7 min on 32 vCPUs (AMD EPYC).", "PBEsol+U single point, 5 runs (26 atoms, spin-polarised): from 25 s to 73 s (both of those: 32 k-points) on 4 vCPUs (AMD EPYC), summing to 4.3 min.", "PBEsol+U single point (26 atoms, 128 k-points, spin-polarised): 24 s on 16 vCPUs (AMD EPYC).", "PBEsol+U search for the lowest filling of the orbitals (26 atoms, 3×3×3 k-mesh, spin-polarised, light settings): 2.0 min on 4 vCPUs (AMD EPYC).", "PBEsol+U relaxation, 2 runs (26 atoms, spin-polarised): 18 s (54 k-points, 2 steps) and 19 s (32 k-points, 6 steps) on 16 vCPUs (AMD EPYC).", "PBEsol+U single point with band energies, 3 runs (26 atoms, 112 k-points, spin-polarised): from 31 s (bands at 19 k-points) to 62 s (bands at 80 k-points) on 16 vCPUs (AMD EPYC), summing to 2.3 min.", "PBEsol+U DFPT Γ-point phonons, permittivity and Born charges with their ground state (26 atoms, 80 k-points, further k-points of its own for the field's response, spin-polarised): 7.7 min on 16 vCPUs (AMD EPYC).", "Together these used 27 vCPU-hours."]}}